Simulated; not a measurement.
{"material": "amorphous Sc₀.₆Nb₀.₄O₁.₉ on GaN", "family": "amorphous insulators on GaN and silicon carbide", "design": {"channel": "GaN", "host": "Sc", "guest": "Nb", "share": 0.4, "nitrogen": 0}, "what": "one periodic stack of amorphous Sc₀.₆Nb₀.₄O₁.₉ and GaN(0001), with two interfaces", "formula": "Ga120Nb15Sc23H18N120O81", "method": "Quenched from the melt with the learned potential PET-MAD, and partly relaxed in r²SCAN with the channel's inner planes held. The barriers use this stack's line-up, HSE06 edges for the channel, and dielectric-dependent PBE0 edges for the vibrating glass. The channel is two mirrored halves, whose backs are capped with hydrogen and face each other across a gap.", "check_against_measurements": {"summary": "Barriers for holes were compared with 18 photoemission values from three groups, mostly of simple oxides on GaN. A change of insulator within one group's values was 0.63 eV off, against 1.03 eV for predicting no change, but among the metal oxides alone it was hardly better than predicting no change. Barriers for electrons failed the same check (1.6 eV off, no better than no change), and oxynitrides, the interface's own dipole and the other properties are unchecked.", "properties": {"barrier for holes": {"bar": "missed, with an error in a change of 0.63 eV, where 0.5 was allowed and predicting no change gives 1.03", "least_change_taken_as_resolved": "0.65 eV"}}, "failed": {"barrier for electrons": "an error in a change of 1.63 eV, against a bar of 0.50 and 1.60 for predicting no change"}}, "caveats": ["The hybrid's gaps of these glasses can miss those of real films by about 2 eV either way. Silica's is 9.9 eV against a measured 8.9 (Afanas'ev and Stesmans, 2000), and MgO's barriers on GaN are 2.3 eV for holes and 0.1 for electrons, against a measured 1.2 and 2.8 (Supardan and colleagues, 2019)."], "caution": "Some of these results are doubtful; see the notes after them.", "quench_ps": 13.8, "barriers_ev": {"electrons": 1.278, "holes": 1.259}, "r2scan_gap_at_one_k_point_ev": 1.656, "largest_force_left_ev_angstrom": 0.073, "structure_from_learned_potential": {"lattice_angstrom": [[9.567, 5.524, 0.0], [-9.567, 5.524, 0.0], [0.0, 0.0, 50.879]], "sites_fractional": [["Ga", 0.0064, 0.5034, 0.5494], ["Ga", 0.1689, 0.8344, 0.5508], ["Ga", 0.0035, 0.0017, 0.5515], ["Ga", 0.1723, 0.3365, 0.5529], ["Ga", 0.3438, 0.6713, 0.5503], ["Ga", 0.3332, 0.1671, 0.5517], ["Ga", 0.5029, 0.5009, 0.5552], ["Ga", 0.6678, 0.8366, 0.5526], ["Ga", 0.4999, 0.9999, 0.5538], ["Ga", 0.673, 0.3341, 0.5512], ["Ga", 0.8317, 0.6659, 0.5522], ["Ga", 0.8375, 0.1676, 0.5504], ["N", 0.1741, 0.6702, 0.5388], ["N", 0.3348, 0.0019, 0.5392], ["N", 0.1675, 0.1681, 0.539], ["N", 0.3392, 0.4995, 0.5392], ["N", 0.5067, 0.8405, 0.5381], ["N", 0.5047, 0.3358, 0.5402], ["N", 0.6655, 0.6667, 0.5405], ["N", 0.8368, 0.9995, 0.5387], ["N", 0.6684, 0.1662, 0.5395], ["N", 0.8365, 0.5026, 0.5386], ["N", 0.9984, 0.8319, 0.5392], ["N", 0.0055, 0.3354, 0.5389], ["Ga", 0.1684, 0.6676, 0.5002], ["Ga", 0.3343, 0.0006, 0.5008], ["Ga", 0.1666, 0.1669, 0.5007], ["Ga", 0.3346, 0.4994, 0.501], ["Ga", 0.5015, 0.835, 0.5005], ["Ga", 0.5005, 0.3345, 0.5013], ["Ga", 0.6656, 0.6663, 0.5014], ["Ga", 0.8335, 0.9991, 0.5006], ["Ga", 0.6661, 0.1658, 0.5008], ["Ga", 0.8332, 0.5005, 0.5003], ["Ga", 0.9993, 0.8331, 0.5007], ["Ga", 0.0012, 0.3331, 0.5004], ["N", 0.0, 0.5, 0.4878], ["N", 0.1667, 0.8333, 0.4878], ["N", 0.0, 0.0, 0.4878], ["N", 0.1667, 0.3333, 0.4878], ["N", 0.3333, 0.6667, 0.4878], ["N", 0.3333, 0.1667, 0.4878], ["N", 0.5, 0.5, 0.4878], ["N", 0.6667, 0.8333, 0.4878], ["N", 0.5, 0.0, 0.4878], ["N", 0.6667, 0.3333, 0.4878], ["N", 0.8333, 0.6667, 0.4878], ["N", 0.8333, 0.1667, 0.4878], ["Ga", 0.0, 0.5, 0.4494], ["Ga", 0.1667, 0.8333, 0.4494], ["Ga", 0.0, 0.0, 0.4494], ["Ga", 0.1667, 0.3333, 0.4494], ["Ga", 0.3333, 0.6667, 0.4494], ["Ga", 0.3333, 0.1667, 0.4494], ["Ga", 0.5, 0.5, 0.4494], ["Ga", 0.6667, 0.8333, 0.4494], ["Ga", 0.5, 0.0, 0.4494], ["Ga", 0.6667, 0.3333, 0.4494], ["Ga", 0.8333, 0.6667, 0.4494], ["Ga", 0.8333, 0.1667, 0.4494], ["N", 0.1667, 0.6667, 0.4368], ["N", 0.3333, 1.0, 0.4368], ["N", 0.1667, 0.1667, 0.4368], ["N", 0.3333, 0.5, 0.4368], ["N", 0.5, 0.8333, 0.4368], ["N", 0.5, 0.3333, 0.4368], ["N", 0.6667, 0.6667, 0.4368], ["N", 0.8333, 1.0, 0.4368], ["N", 0.6667, 0.1667, 0.4368], ["N", 0.8333, 0.5, 0.4368], ["N", 0.0, 0.8333, 0.4368], ["N", 1.0, 0.3333, 0.4368], ["Ga", 0.1667, 0.6667, 0.3983], ["Ga", 0.3333, 1.0, 0.3983], ["Ga", 0.1667, 0.1667, 0.3983], ["Ga", 0.3333, 0.5, 0.3983], ["Ga", 0.5, 0.8333, 0.3983], ["Ga", 0.5, 0.3333, 0.3983], ["Ga", 0.6667, 0.6667, 0.3983], ["Ga", 0.8333, 1.0, 0.3983], ["Ga", 0.6667, 0.1667, 0.3983], ["Ga", 0.8333, 0.5, 0.3983], ["Ga", 0.0, 0.8333, 0.3983], ["Ga", 1.0, 0.3333, 0.3983], ["N", 0.0, 0.5, 0.3857], ["N", 0.1667, 0.8333, 0.3857], ["N", 0.0, 0.0, 0.3857], ["N", 0.1667, 0.3333, 0.3857], ["N", 0.3333, 0.6667, 0.3857], ["N", 0.3333, 0.1667, 0.3857], ["N", 0.5, 0.5, 0.3857], ["N", 0.6667, 0.8333, 0.3857], ["N", 0.5, 0.0, 0.3857], ["N", 0.6667, 0.3333, 0.3857], ["N", 0.8333, 0.6667, 0.3857], ["N", 0.8333, 0.1667, 0.3857], ["Ga", 0.0, 0.5, 0.3473], ["Ga", 0.1667, 0.8333, 0.3473], ["Ga", 0.0, 0.0, 0.3473], ["Ga", 0.1667, 0.3333, 0.3473], ["Ga", 0.3333, 0.6667, 0.3473], ["Ga", 0.3333, 0.1667, 0.3473], ["Ga", 0.5, 0.5, 0.3473], ["Ga", 0.6667, 0.8333, 0.3473], ["Ga", 0.5, 0.0, 0.3473], ["Ga", 0.6667, 0.3333, 0.3473], ["Ga", 0.8333, 0.6667, 0.3473], ["Ga", 0.8333, 0.1667, 0.3473], ["N", 0.1667, 0.6667, 0.3347], ["N", 0.3333, 1.0, 0.3347], ["N", 0.1667, 0.1667, 0.3347], ["N", 0.3333, 0.5, 0.3347], ["N", 0.5, 0.8333, 0.3347], ["N", 0.5, 0.3333, 0.3347], ["N", 0.6667, 0.6667, 0.3347], ["N", 0.8333, 1.0, 0.3347], ["N", 0.6667, 0.1667, 0.3347], ["N", 0.8333, 0.5, 0.3347], ["N", 0.0, 0.8333, 0.3347], ["N", 1.0, 0.3333, 0.3347], ["H", 0.3333, 1.0, 0.3146], ["H", 0.1667, 0.1667, 0.3146], ["H", 0.3333, 0.5, 0.3146], ["H", 0.5, 0.8333, 0.3146], ["H", 0.6667, 0.6667, 0.3146], ["H", 0.6667, 0.1667, 0.3146], ["H", 0.8333, 0.5, 0.3146], ["H", 0.0, 0.8333, 0.3146], ["H", 1.0, 0.3333, 0.3146], ["Ga", 0.9988, 0.5063, 0.0003], ["Ga", 0.1662, 0.8356, 0.0019], ["Ga", 0.9956, 0.0022, 0.999], ["Ga", 0.1641, 0.3359, 0.9995], ["Ga", 0.3326, 0.6699, 0.0006], ["Ga", 0.3268, 0.1649, 0.999], ["Ga", 0.4939, 0.5006, 0.001], ["Ga", 0.6613, 0.8361, 0.9993], ["Ga", 0.496, 0.0011, 0.0015], ["Ga", 0.664, 0.3337, 0.0009], ["Ga", 0.8319, 0.6708, 0.0021], ["Ga", 0.8313, 0.1679, 0.9997], ["N", 0.1662, 0.6684, 0.0131], ["N", 0.3312, 0.0028, 0.0134], ["N", 0.1615, 0.169, 0.0122], ["N", 0.3302, 0.5015, 0.0127], ["N", 0.4973, 0.8346, 0.0134], ["N", 0.495, 0.333, 0.012], ["N", 0.6614, 0.6687, 0.0124], ["N", 0.8294, 0.0003, 0.0123], ["N", 0.6651, 0.1685, 0.0123], ["N", 0.8309, 0.5018, 0.0129], ["N", 0.9981, 0.837, 0.0128], ["N", 0.9975, 0.3373, 0.0122], ["Ga", 0.1668, 0.6666, 0.0513], ["Ga", 0.3333, 0.0008, 0.0514], ["Ga", 0.1659, 0.1669, 0.0506], ["Ga", 0.3326, 0.5, 0.0512], ["Ga", 0.5, 0.8333, 0.0513], ["Ga", 0.4988, 0.3327, 0.0508], ["Ga", 0.6656, 0.6674, 0.0511], ["Ga", 0.8331, 0.9999, 0.0507], ["Ga", 0.667, 0.1668, 0.051], ["Ga", 0.8334, 0.5, 0.0513], ["Ga", 0.0001, 0.8346, 0.0513], ["Ga", 1.0, 0.3338, 0.0507], ["N", 0.0, 0.5, 0.0636], ["N", 0.1667, 0.8333, 0.0636], ["N", 0.0, 0.0, 0.0636], ["N", 0.1667, 0.3333, 0.0636], ["N", 0.3333, 0.6667, 0.0636], ["N", 0.3333, 0.1667, 0.0636], ["N", 0.5, 0.5, 0.0636], ["N", 0.6667, 0.8333, 0.0636], ["N", 0.5, 0.0, 0.0636], ["N", 0.6667, 0.3333, 0.0636], ["N", 0.8333, 0.6667, 0.0636], ["N", 0.8333, 0.1667, 0.0636], ["Ga", 0.0, 0.5, 0.1021], ["Ga", 0.1667, 0.8333, 0.1021], ["Ga", 0.0, 0.0, 0.1021], ["Ga", 0.1667, 0.3333, 0.1021], ["Ga", 0.3333, 0.6667, 0.1021], ["Ga", 0.3333, 0.1667, 0.1021], ["Ga", 0.5, 0.5, 0.1021], ["Ga", 0.6667, 0.8333, 0.1021], ["Ga", 0.5, 0.0, 0.1021], ["Ga", 0.6667, 0.3333, 0.1021], ["Ga", 0.8333, 0.6667, 0.1021], ["Ga", 0.8333, 0.1667, 0.1021], ["N", 0.1667, 0.6667, 0.1147], ["N", 0.3333, 1.0, 0.1147], ["N", 0.1667, 0.1667, 0.1147], ["N", 0.3333, 0.5, 0.1147], ["N", 0.5, 0.8333, 0.1147], ["N", 0.5, 0.3333, 0.1147], ["N", 0.6667, 0.6667, 0.1147], ["N", 0.8333, 1.0, 0.1147], ["N", 0.6667, 0.1667, 0.1147], ["N", 0.8333, 0.5, 0.1147], ["N", 0.0, 0.8333, 0.1147], ["N", 1.0, 0.3333, 0.1147], ["Ga", 0.1667, 0.6667, 0.1531], ["Ga", 0.3333, 1.0, 0.1531], ["Ga", 0.1667, 0.1667, 0.1531], ["Ga", 0.3333, 0.5, 0.1531], ["Ga", 0.5, 0.8333, 0.1531], ["Ga", 0.5, 0.3333, 0.1531], ["Ga", 0.6667, 0.6667, 0.1531], ["Ga", 0.8333, 1.0, 0.1531], ["Ga", 0.6667, 0.1667, 0.1531], ["Ga", 0.8333, 0.5, 0.1531], ["Ga", 0.0, 0.8333, 0.1531], ["Ga", 1.0, 0.3333, 0.1531], ["N", 0.0, 0.5, 0.1657], ["N", 0.1667, 0.8333, 0.1657], ["N", 0.0, 0.0, 0.1657], ["N", 0.1667, 0.3333, 0.1657], ["N", 0.3333, 0.6667, 0.1657], ["N", 0.3333, 0.1667, 0.1657], ["N", 0.5, 0.5, 0.1657], ["N", 0.6667, 0.8333, 0.1657], ["N", 0.5, 0.0, 0.1657], ["N", 0.6667, 0.3333, 0.1657], ["N", 0.8333, 0.6667, 0.1657], ["N", 0.8333, 0.1667, 0.1657], ["Ga", 0.0, 0.5, 0.2042], ["Ga", 0.1667, 0.8333, 0.2042], ["Ga", 0.0, 0.0, 0.2042], ["Ga", 0.1667, 0.3333, 0.2042], ["Ga", 0.3333, 0.6667, 0.2042], ["Ga", 0.3333, 0.1667, 0.2042], ["Ga", 0.5, 0.5, 0.2042], ["Ga", 0.6667, 0.8333, 0.2042], ["Ga", 0.5, 0.0, 0.2042], ["Ga", 0.6667, 0.3333, 0.2042], ["Ga", 0.8333, 0.6667, 0.2042], ["Ga", 0.8333, 0.1667, 0.2042], ["N", 0.1667, 0.6667, 0.2168], ["N", 0.3333, 1.0, 0.2168], ["N", 0.1667, 0.1667, 0.2168], ["N", 0.3333, 0.5, 0.2168], ["N", 0.5, 0.8333, 0.2168], ["N", 0.5, 0.3333, 0.2168], ["N", 0.6667, 0.6667, 0.2168], ["N", 0.8333, 1.0, 0.2168], ["N", 0.6667, 0.1667, 0.2168], ["N", 0.8333, 0.5, 0.2168], ["N", 0.0, 0.8333, 0.2168], ["N", 1.0, 0.3333, 0.2168], ["H", 0.3333, 1.0, 0.2368], ["H", 0.1667, 0.1667, 0.2368], ["H", 0.3333, 0.5, 0.2368], ["H", 0.5, 0.8333, 0.2368], ["H", 0.6667, 0.6667, 0.2368], ["H", 0.6667, 0.1667, 0.2368], ["H", 0.8333, 0.5, 0.2368], ["H", 0.0, 0.8333, 0.2368], ["H", 1.0, 0.3333, 0.2368], ["O", 0.2002, 0.3502, 0.5888], ["Nb", 0.0448, 0.3147, 0.6612], ["Sc", 0.7496, 0.5246, 0.7953], ["O", 0.0159, 0.0057, 0.5894], ["O", 0.8456, 0.8411, 0.6244], ["O", 0.8163, 0.6525, 0.7651], ["O", 0.2693, 0.3969, 0.9043], ["O", 0.9936, 0.1452, 0.6322], ["O", 0.6269, 0.3149, 0.8019], ["O", 0.9027, 0.4182, 0.6365], ["O", 0.6707, 0.4618, 0.6319], ["Sc", 0.2405, 0.0312, 0.7249], ["O", 0.6796, 0.6938, 0.8719], ["O", 0.8027, 0.6555, 0.9658], ["O", 0.4433, 0.9243, 0.6565], ["O", 0.3469, 0.6786, 0.9637], ["O", 0.1355, 0.5652, 0.8597], ["O", 0.6891, 0.8882, 0.6768], ["O", 0.3104, 0.8254, 0.925], ["Sc", 0.3325, 0.5201, 0.9393], ["Nb", 0.835, 0.0213, 0.6102], ["O", 0.2319, 0.3692, 0.6401], ["O", 0.486, 0.9816, 0.9656], ["O", 0.1542, 0.9702, 0.6348], ["Nb", 0.6508, 0.3988, 0.6734], ["Sc", 0.731, 0.0311, 0.7792], ["O", 0.1377, 0.8299, 0.5865], ["Sc", 0.8405, 0.7135, 0.8985], ["O", 0.83, 0.3262, 0.8534], ["Sc", 0.6583, 0.0599, 0.6678], ["O", 0.491, 0.5007, 0.9622], ["O", 0.5371, 0.668, 0.6306], ["O", 0.0077, 0.5244, 0.9634], ["Sc", 0.504, 0.3023, 0.6081], ["O", 0.3796, 0.9906, 0.7095], ["O", 0.9966, 0.5065, 0.5856], ["Nb", 0.6878, 0.6512, 0.6214], ["Sc", 0.1471, 0.9901, 0.9447], ["O", 0.4819, 0.9826, 0.5891], ["O", 0.2609, 0.1165, 0.6901], ["O", 0.0342, 0.8993, 0.7343], ["O", 0.3906, 0.0979, 0.7559], ["O", 0.7064, 0.9977, 0.859], ["O", 0.3068, 0.6743, 0.6301], ["Nb", 0.8589, 0.4855, 0.6079], ["O", 0.1727, 0.3699, 0.9633], ["O", 0.6361, 0.97, 0.9189], ["O", 0.8047, 0.9143, 0.7626], ["O", 0.8531, 0.1769, 0.9637], ["Sc", 0.9996, 0.5983, 0.6638], ["O", 0.9806, 0.988, 0.9623], ["Nb", 0.0292, 0.8514, 0.6111], ["O", 0.5087, 0.4383, 0.683], ["Sc", 0.3109, 0.5979, 0.8803], ["Sc", 0.3042, 0.9884, 0.6654], ["O", 0.5182, 0.4925, 0.5935], ["O", 0.8128, 0.87, 0.9105], ["O", 0.5463, 0.9408, 0.7976], ["Sc", 0.5311, 0.9275, 0.8369], ["O", 0.1571, 0.0806, 0.909], ["O", 0.9171, 0.5586, 0.8165], ["Sc", 0.8756, 0.1631, 0.8453], ["Sc", 0.3352, 0.5292, 0.6112], ["Sc", 0.6272, 0.2716, 0.8395], ["O", 0.1155, 0.5096, 0.6707], ["O", 0.722, 0.6567, 0.6599], ["O", 0.4509, 0.7812, 0.8653], ["O", 0.8539, 0.1535, 0.5861], ["O", 0.9064, 0.6251, 0.8705], ["O", 0.1299, 0.2751, 0.6872], ["O", 0.1524, 0.8222, 0.9657], ["O", 0.6881, 0.0025, 0.6302], ["O", 0.3674, 0.2347, 0.6381], ["O", 0.6622, 0.3544, 0.9642], ["O", 0.7111, 0.72, 0.7169], ["Sc", 0.0044, 0.3497, 0.9458], ["O", 0.6362, 0.5824, 0.8165], ["Nb", 0.1307, 0.6885, 0.9378], ["O", 0.605, 0.2997, 0.7125], ["O", 0.4893, 0.0808, 0.833], ["Nb", 0.4861, 0.858, 0.9416], ["Nb", 0.5634, 0.5421, 0.8503], ["O", 0.3859, 0.51, 0.8548], ["Sc", 0.4873, 0.8466, 0.6117], ["O", 0.6532, 0.0651, 0.7083], ["Nb", 0.5548, 0.1284, 0.7257], ["Sc", 0.3123, 0.7124, 0.6667], ["Sc", 0.6341, 0.8444, 0.8884], ["Nb", 0.6585, 0.5051, 0.9497], ["O", 0.8294, 0.5092, 0.686], ["O", 0.3321, 0.1845, 0.5875], ["O", 0.9729, 0.1951, 0.9182], ["Sc", 0.3121, 0.299, 0.6712], ["O", 0.6508, 0.1393, 0.7605], ["O", 0.1501, 0.5359, 0.9221], ["O", 0.0173, 0.7363, 0.9198], ["O", 0.5986, 0.2194, 0.6632], ["O", 0.4321, 0.6497, 0.6866], ["O", 0.4565, 0.6861, 0.9146], ["Nb", 0.9582, 0.5255, 0.8501], ["Sc", 0.8239, 0.9989, 0.9407], ["O", 0.5671, 0.3834, 0.8601], ["O", 0.6856, 0.8537, 0.589], ["Sc", 0.5055, 0.1087, 0.7871], ["O", 0.8198, 0.6483, 0.5897], ["O", 0.6916, 0.3417, 0.5886], ["Sc", 0.1872, 0.197, 0.6132], ["O", 0.2909, 0.1328, 0.9643], ["O", 0.6961, 0.5332, 0.9148], ["O", 0.8436, 0.1352, 0.8088], ["O", 0.6491, 0.8549, 0.9631], ["O", 0.3931, 0.6791, 0.5844], ["Nb", 0.847, 0.7998, 0.7435], ["O", 0.8627, 0.2123, 0.6708], ["Nb", 0.6196, 0.7083, 0.6834], ["O", 0.9611, 0.6713, 0.6293], ["O", 0.0515, 0.1919, 0.8634], ["O", 0.1718, 0.784, 0.6733], ["Nb", 0.1213, 0.2157, 0.8971]]}, "structure_after_r2scan": {"lattice_angstrom": [[9.567, 5.524, 0.0], [-9.567, 5.524, 0.0], [0.0, 0.0, 50.879]], "sites_fractional": [["Ga", 0.0046, 0.5008, 0.5493], ["Ga", 0.1679, 0.8321, 0.5507], ["Ga", 0.0031, 0.9993, 0.5517], ["Ga", 0.1717, 0.3344, 0.5526], ["Ga", 0.3425, 0.6697, 0.5506], ["Ga", 0.3328, 0.165, 0.5515], ["Ga", 0.5025, 0.4985, 0.5543], ["Ga", 0.6693, 0.8318, 0.5524], ["Ga", 0.4996, 0.9966, 0.5537], ["Ga", 0.6721, 0.3318, 0.5509], ["Ga", 0.8316, 0.6633, 0.552], ["Ga", 0.836, 0.1638, 0.5502], ["N", 0.1726, 0.6679, 0.5387], ["N", 0.3344, 0.9994, 0.5392], ["N", 0.1669, 0.1661, 0.5389], ["N", 0.3386, 0.4986, 0.5392], ["N", 0.5076, 0.8373, 0.5385], ["N", 0.5038, 0.3335, 0.5399], ["N", 0.6658, 0.6631, 0.5398], ["N", 0.8365, 0.9965, 0.5385], ["N", 0.6677, 0.1637, 0.5394], ["N", 0.8357, 0.5004, 0.5384], ["N", 0.9981, 0.8302, 0.5391], ["N", 0.004, 0.3327, 0.539], ["Ga", 0.1682, 0.6674, 0.5003], ["Ga", 0.3342, 0.0003, 0.5009], ["Ga", 0.1664, 0.1667, 0.5007], ["Ga", 0.3345, 0.4995, 0.501], ["Ga", 0.5018, 0.8348, 0.5007], ["Ga", 0.5004, 0.3341, 0.5012], ["Ga", 0.6658, 0.6659, 0.5012], ["Ga", 0.8335, 0.9987, 0.5005], ["Ga", 0.666, 0.1655, 0.5009], ["Ga", 0.8331, 0.5004, 0.5003], ["Ga", 0.9992, 0.833, 0.5007], ["Ga", 0.0011, 0.3329, 0.5005], ["N", 0.0, 0.5, 0.4878], ["N", 0.1667, 0.8333, 0.4878], ["N", 0.0, 0.0, 0.4878], ["N", 0.1667, 0.3333, 0.4878], ["N", 0.3333, 0.6667, 0.4878], ["N", 0.3333, 0.1667, 0.4878], ["N", 0.5, 0.5, 0.4878], ["N", 0.6667, 0.8333, 0.4878], ["N", 0.5, 0.0, 0.4878], ["N", 0.6667, 0.3333, 0.4878], ["N", 0.8333, 0.6667, 0.4878], ["N", 0.8333, 0.1667, 0.4878], ["Ga", 0.0, 0.5, 0.4494], ["Ga", 0.1667, 0.8333, 0.4494], ["Ga", 0.0, 0.0, 0.4494], ["Ga", 0.1667, 0.3333, 0.4494], ["Ga", 0.3333, 0.6667, 0.4494], ["Ga", 0.3333, 0.1667, 0.4494], ["Ga", 0.5, 0.5, 0.4494], ["Ga", 0.6667, 0.8333, 0.4494], ["Ga", 0.5, 0.0, 0.4494], ["Ga", 0.6667, 0.3333, 0.4494], ["Ga", 0.8333, 0.6667, 0.4494], ["Ga", 0.8333, 0.1667, 0.4494], ["N", 0.1667, 0.6667, 0.4368], ["N", 0.3333, 1.0, 0.4368], ["N", 0.1667, 0.1667, 0.4368], ["N", 0.3333, 0.5, 0.4368], ["N", 0.5, 0.8333, 0.4368], ["N", 0.5, 0.3333, 0.4368], ["N", 0.6667, 0.6667, 0.4368], ["N", 0.8333, 1.0, 0.4368], ["N", 0.6667, 0.1667, 0.4368], ["N", 0.8333, 0.5, 0.4368], ["N", 0.0, 0.8333, 0.4368], ["N", 1.0, 0.3333, 0.4368], ["Ga", 0.1667, 0.6667, 0.3983], ["Ga", 0.3333, 1.0, 0.3983], ["Ga", 0.1667, 0.1667, 0.3983], ["Ga", 0.3333, 0.5, 0.3983], ["Ga", 0.5, 0.8333, 0.3983], ["Ga", 0.5, 0.3333, 0.3983], ["Ga", 0.6667, 0.6667, 0.3983], ["Ga", 0.8333, 1.0, 0.3983], ["Ga", 0.6667, 0.1667, 0.3983], ["Ga", 0.8333, 0.5, 0.3983], ["Ga", 0.0, 0.8333, 0.3983], ["Ga", 1.0, 0.3333, 0.3983], ["N", 0.0, 0.5, 0.3857], ["N", 0.1667, 0.8333, 0.3857], ["N", 0.0, 0.0, 0.3857], ["N", 0.1667, 0.3333, 0.3857], ["N", 0.3333, 0.6667, 0.3857], ["N", 0.3333, 0.1667, 0.3857], ["N", 0.5, 0.5, 0.3857], ["N", 0.6667, 0.8333, 0.3857], ["N", 0.5, 0.0, 0.3857], ["N", 0.6667, 0.3333, 0.3857], ["N", 0.8333, 0.6667, 0.3857], ["N", 0.8333, 0.1667, 0.3857], ["Ga", 0.0, 0.5, 0.3473], ["Ga", 0.1667, 0.8333, 0.3473], ["Ga", 0.0, 0.0, 0.3473], ["Ga", 0.1667, 0.3333, 0.3473], ["Ga", 0.3333, 0.6667, 0.3473], ["Ga", 0.3333, 0.1667, 0.3473], ["Ga", 0.5, 0.5, 0.3473], ["Ga", 0.6667, 0.8333, 0.3473], ["Ga", 0.5, 0.0, 0.3473], ["Ga", 0.6667, 0.3333, 0.3473], ["Ga", 0.8333, 0.6667, 0.3473], ["Ga", 0.8333, 0.1667, 0.3473], ["N", 0.1667, 0.6667, 0.3347], ["N", 0.3333, 1.0, 0.3347], ["N", 0.1667, 0.1667, 0.3347], ["N", 0.3333, 0.5, 0.3347], ["N", 0.5, 0.8333, 0.3347], ["N", 0.5, 0.3333, 0.3347], ["N", 0.6667, 0.6667, 0.3347], ["N", 0.8333, 1.0, 0.3347], ["N", 0.6667, 0.1667, 0.3347], ["N", 0.8333, 0.5, 0.3347], ["N", 0.0, 0.8333, 0.3347], ["N", 1.0, 0.3333, 0.3347], ["H", 0.3333, 1.0, 0.3146], ["H", 0.1667, 0.1667, 0.3146], ["H", 0.3333, 0.5, 0.3146], ["H", 0.5, 0.8333, 0.3146], ["H", 0.6667, 0.6667, 0.3146], ["H", 0.6667, 0.1667, 0.3146], ["H", 0.8333, 0.5, 0.3146], ["H", 0.0, 0.8333, 0.3146], ["H", 1.0, 0.3333, 0.3146], ["Ga", 0.9994, 0.5052, 0.0001], ["Ga", 0.1667, 0.8345, 0.0014], ["Ga", 0.9963, 0.0012, 0.9988], ["Ga", 0.1648, 0.3353, 0.9993], ["Ga", 0.3333, 0.6691, 0.0002], ["Ga", 0.3276, 0.1644, 0.9986], ["Ga", 0.4946, 0.4998, 0.0007], ["Ga", 0.6621, 0.835, 0.999], ["Ga", 0.4965, 0.0003, 0.0009], ["Ga", 0.6648, 0.3329, 0.0007], ["Ga", 0.8322, 0.6698, 0.0017], ["Ga", 0.8319, 0.1668, 0.9993], ["N", 0.167, 0.6678, 0.0129], ["N", 0.3319, 0.0017, 0.0131], ["N", 0.1622, 0.1682, 0.012], ["N", 0.3311, 0.5012, 0.0125], ["N", 0.4981, 0.8341, 0.0131], ["N", 0.4959, 0.3326, 0.0119], ["N", 0.6622, 0.668, 0.0123], ["N", 0.8301, 0.9994, 0.0121], ["N", 0.6655, 0.1674, 0.0121], ["N", 0.8317, 0.5014, 0.0128], ["N", 0.9989, 0.836, 0.0126], ["N", 0.9982, 0.3364, 0.012], ["Ga", 0.1669, 0.6667, 0.0512], ["Ga", 0.3334, 0.0007, 0.0512], ["Ga", 0.1659, 0.1668, 0.0505], ["Ga", 0.3327, 0.5, 0.0511], ["Ga", 0.5, 0.8333, 0.0511], ["Ga", 0.4988, 0.3327, 0.0508], ["Ga", 0.6657, 0.6673, 0.051], ["Ga", 0.8331, 0.9998, 0.0506], ["Ga", 0.6669, 0.1666, 0.0509], ["Ga", 0.8335, 0.5, 0.0512], ["Ga", 0.0001, 0.8344, 0.0511], ["Ga", 0.9999, 0.3337, 0.0506], ["N", 0.0, 0.5, 0.0636], ["N", 0.1667, 0.8333, 0.0636], ["N", 0.0, 0.0, 0.0636], ["N", 0.1667, 0.3333, 0.0636], ["N", 0.3333, 0.6667, 0.0636], ["N", 0.3333, 0.1667, 0.0636], ["N", 0.5, 0.5, 0.0636], ["N", 0.6667, 0.8333, 0.0636], ["N", 0.5, 0.0, 0.0636], ["N", 0.6667, 0.3333, 0.0636], ["N", 0.8333, 0.6667, 0.0636], ["N", 0.8333, 0.1667, 0.0636], ["Ga", 0.0, 0.5, 0.1021], ["Ga", 0.1667, 0.8333, 0.1021], ["Ga", 0.0, 0.0, 0.1021], ["Ga", 0.1667, 0.3333, 0.1021], ["Ga", 0.3333, 0.6667, 0.1021], ["Ga", 0.3333, 0.1667, 0.1021], ["Ga", 0.5, 0.5, 0.1021], ["Ga", 0.6667, 0.8333, 0.1021], ["Ga", 0.5, 0.0, 0.1021], ["Ga", 0.6667, 0.3333, 0.1021], ["Ga", 0.8333, 0.6667, 0.1021], ["Ga", 0.8333, 0.1667, 0.1021], ["N", 0.1667, 0.6667, 0.1147], ["N", 0.3333, 1.0, 0.1147], ["N", 0.1667, 0.1667, 0.1147], ["N", 0.3333, 0.5, 0.1147], ["N", 0.5, 0.8333, 0.1147], ["N", 0.5, 0.3333, 0.1147], ["N", 0.6667, 0.6667, 0.1147], ["N", 0.8333, 1.0, 0.1147], ["N", 0.6667, 0.1667, 0.1147], ["N", 0.8333, 0.5, 0.1147], ["N", 0.0, 0.8333, 0.1147], ["N", 1.0, 0.3333, 0.1147], ["Ga", 0.1667, 0.6667, 0.1531], ["Ga", 0.3333, 1.0, 0.1531], ["Ga", 0.1667, 0.1667, 0.1531], ["Ga", 0.3333, 0.5, 0.1531], ["Ga", 0.5, 0.8333, 0.1531], ["Ga", 0.5, 0.3333, 0.1531], ["Ga", 0.6667, 0.6667, 0.1531], ["Ga", 0.8333, 1.0, 0.1531], ["Ga", 0.6667, 0.1667, 0.1531], ["Ga", 0.8333, 0.5, 0.1531], ["Ga", 0.0, 0.8333, 0.1531], ["Ga", 1.0, 0.3333, 0.1531], ["N", 0.0, 0.5, 0.1657], ["N", 0.1667, 0.8333, 0.1657], ["N", 0.0, 0.0, 0.1657], ["N", 0.1667, 0.3333, 0.1657], ["N", 0.3333, 0.6667, 0.1657], ["N", 0.3333, 0.1667, 0.1657], ["N", 0.5, 0.5, 0.1657], ["N", 0.6667, 0.8333, 0.1657], ["N", 0.5, 0.0, 0.1657], ["N", 0.6667, 0.3333, 0.1657], ["N", 0.8333, 0.6667, 0.1657], ["N", 0.8333, 0.1667, 0.1657], ["Ga", 0.0, 0.5, 0.2042], ["Ga", 0.1667, 0.8333, 0.2042], ["Ga", 0.0, 0.0, 0.2042], ["Ga", 0.1667, 0.3333, 0.2042], ["Ga", 0.3333, 0.6667, 0.2042], ["Ga", 0.3333, 0.1667, 0.2042], ["Ga", 0.5, 0.5, 0.2042], ["Ga", 0.6667, 0.8333, 0.2042], ["Ga", 0.5, 0.0, 0.2042], ["Ga", 0.6667, 0.3333, 0.2042], ["Ga", 0.8333, 0.6667, 0.2042], ["Ga", 0.8333, 0.1667, 0.2042], ["N", 0.1667, 0.6667, 0.2168], ["N", 0.3333, 1.0, 0.2168], ["N", 0.1667, 0.1667, 0.2168], ["N", 0.3333, 0.5, 0.2168], ["N", 0.5, 0.8333, 0.2168], ["N", 0.5, 0.3333, 0.2168], ["N", 0.6667, 0.6667, 0.2168], ["N", 0.8333, 1.0, 0.2168], ["N", 0.6667, 0.1667, 0.2168], ["N", 0.8333, 0.5, 0.2168], ["N", 0.0, 0.8333, 0.2168], ["N", 1.0, 0.3333, 0.2168], ["H", 0.3333, 1.0, 0.2368], ["H", 0.1667, 0.1667, 0.2368], ["H", 0.3333, 0.5, 0.2368], ["H", 0.5, 0.8333, 0.2368], ["H", 0.6667, 0.6667, 0.2368], ["H", 0.6667, 0.1667, 0.2368], ["H", 0.8333, 0.5, 0.2368], ["H", 0.0, 0.8333, 0.2368], ["H", 1.0, 0.3333, 0.2368], ["O", 0.1974, 0.3461, 0.5884], ["Nb", 0.039, 0.3066, 0.6612], ["Sc", 0.756, 0.5131, 0.7954], ["O", 0.0171, 0.0017, 0.5893], ["O", 0.849, 0.8388, 0.6251], ["O", 0.8185, 0.637, 0.7651], ["O", 0.2711, 0.3927, 0.9041], ["O", 0.9895, 0.1382, 0.6316], ["O", 0.6346, 0.3044, 0.8023], ["O", 0.9003, 0.4134, 0.6364], ["O", 0.669, 0.4597, 0.6308], ["Sc", 0.243, 0.0214, 0.7248], ["O", 0.6827, 0.6868, 0.8722], ["O", 0.8034, 0.6531, 0.9654], ["O", 0.4364, 0.9098, 0.655], ["O", 0.346, 0.6752, 0.9634], ["O", 0.1378, 0.5561, 0.8598], ["O", 0.682, 0.8773, 0.6765], ["O", 0.3139, 0.8202, 0.9243], ["Sc", 0.3327, 0.5153, 0.9392], ["Nb", 0.8324, 0.0107, 0.6104], ["O", 0.2229, 0.3636, 0.6403], ["O", 0.4896, 0.979, 0.965], ["O", 0.1589, 0.9671, 0.6347], ["Nb", 0.6428, 0.3847, 0.6715], ["Sc", 0.7401, 0.0245, 0.7782], ["O", 0.1359, 0.8257, 0.5863], ["Sc", 0.843, 0.7076, 0.8984], ["O", 0.8329, 0.3156, 0.8524], ["Sc", 0.653, 0.048, 0.6665], ["O", 0.4911, 0.498, 0.9622], ["O", 0.529, 0.6724, 0.6274], ["O", 0.0104, 0.5208, 0.9633], ["Sc", 0.5037, 0.3029, 0.6077], ["O", 0.3785, 0.979, 0.7086], ["O", 0.9888, 0.5017, 0.5853], ["Nb", 0.6796, 0.6547, 0.619], ["Sc", 0.1496, 0.9884, 0.9447], ["O", 0.4819, 0.9779, 0.5889], ["O", 0.2596, 0.1082, 0.6902], ["O", 0.0379, 0.886, 0.7343], ["O", 0.3957, 0.0858, 0.7556], ["O", 0.7106, 0.9884, 0.8582], ["O", 0.2875, 0.6603, 0.6312], ["Nb", 0.8539, 0.4825, 0.6082], ["O", 0.1725, 0.3658, 0.9631], ["O", 0.6377, 0.9647, 0.9184], ["O", 0.81, 0.9035, 0.7627], ["O", 0.8534, 0.173, 0.9634], ["Sc", 0.9958, 0.5907, 0.664], ["O", 0.9828, 0.9859, 0.9622], ["Nb", 0.0299, 0.8468, 0.6116], ["O", 0.5053, 0.4253, 0.6825], ["Sc", 0.3152, 0.5898, 0.8795], ["Sc", 0.3006, 0.9775, 0.6658], ["O", 0.5191, 0.4924, 0.5923], ["O", 0.8175, 0.867, 0.9102], ["O", 0.5559, 0.9312, 0.7966], ["Sc", 0.5367, 0.9155, 0.8356], ["O", 0.1581, 0.074, 0.9087], ["O", 0.9262, 0.5513, 0.8166], ["Sc", 0.8804, 0.1541, 0.8447], ["Sc", 0.3245, 0.5253, 0.6113], ["Sc", 0.6277, 0.2574, 0.8398], ["O", 0.1082, 0.4996, 0.6723], ["O", 0.7043, 0.651, 0.6576], ["O", 0.4561, 0.7714, 0.8646], ["O", 0.8453, 0.1368, 0.5855], ["O", 0.9003, 0.6108, 0.8703], ["O", 0.1202, 0.2609, 0.687], ["O", 0.155, 0.8211, 0.9652], ["O", 0.6791, 0.9875, 0.629], ["O", 0.365, 0.2391, 0.6375], ["O", 0.6642, 0.3511, 0.964], ["O", 0.7208, 0.7146, 0.7167], ["Sc", 0.0042, 0.3458, 0.9456], ["O", 0.6434, 0.5712, 0.8172], ["Nb", 0.1352, 0.6848, 0.9378], ["O", 0.6009, 0.2828, 0.7109], ["O", 0.4932, 0.067, 0.8319], ["Nb", 0.4889, 0.8538, 0.9412], ["Nb", 0.5687, 0.5318, 0.8507], ["O", 0.3911, 0.501, 0.8541], ["Sc", 0.4668, 0.8407, 0.614], ["O", 0.6505, 0.0529, 0.7072], ["Nb", 0.5551, 0.1164, 0.7253], ["Sc", 0.3044, 0.6987, 0.668], ["Sc", 0.6377, 0.8382, 0.8879], ["Nb", 0.6588, 0.5013, 0.9498], ["O", 0.8186, 0.5015, 0.6842], ["O", 0.332, 0.1833, 0.5871], ["O", 0.9743, 0.1922, 0.9178], ["Sc", 0.3055, 0.2907, 0.6713], ["O", 0.6573, 0.1311, 0.76], ["O", 0.1509, 0.5304, 0.9223], ["O", 0.0212, 0.7287, 0.9191], ["O", 0.59, 0.2058, 0.6607], ["O", 0.4288, 0.6352, 0.6862], ["O", 0.4592, 0.6818, 0.9148], ["Nb", 0.9603, 0.5156, 0.8503], ["Sc", 0.8259, 0.9949, 0.9403], ["O", 0.5703, 0.3718, 0.8602], ["O", 0.699, 0.8328, 0.5885], ["Sc", 0.5126, 0.0986, 0.7867], ["O", 0.8206, 0.6464, 0.5895], ["O", 0.6882, 0.3396, 0.5879], ["Sc", 0.1859, 0.1935, 0.6128], ["O", 0.2947, 0.1331, 0.9639], ["O", 0.6961, 0.5284, 0.9149], ["O", 0.8513, 0.128, 0.8083], ["O", 0.651, 0.85, 0.9626], ["O", 0.381, 0.6775, 0.5852], ["Nb", 0.8517, 0.7876, 0.7438], ["O", 0.8545, 0.2017, 0.669], ["Nb", 0.6179, 0.6998, 0.6841], ["O", 0.9629, 0.6675, 0.6295], ["O", 0.0577, 0.1867, 0.8633], ["O", 0.1683, 0.7759, 0.6739], ["Nb", 0.1232, 0.2105, 0.8971]]}, "definitions": "The barrier for holes is the channel's valence edge less the insulator's, and that for electrons is the insulator's conduction edge less the channel's. By our own rule, the glass's valence edge passes over one filled level for every 20 anions, which in oxides usually puts it 0.2 to 0.7 eV under the highest, and with nitrogen can put it further. Its conduction edge passes over up to as many empty levels that are spread over fewer than ten atoms.", "notes_on_the_results": {"known_limit": "Against 12 measured cases on GaN and SiC, ten of this method's conduction edges were within about 0.8 eV, as often high as low. MgO's was about 3 eV too low, and that of an oxide of Al and Ti 1.5 eV too high. So a change in the barrier for electrons between insulators was no better than predicting none. "}, "run_times": ["r²SCAN and HSE06 on the channel's crystal (4 atoms): 11 s on 16 vCPUs (Intel Xeon).", "melt, quench and vibrations of the glass with PET-MAD, 6 runs (104 atoms): 2,080 to 2,595 s each on 4 vCPUs (AMD EPYC).", "r²SCAN relaxation of the glass in the DFT code, 6 runs (104 atoms): 195 to 730 s each on 16 vCPUs (AMD EPYC, Intel Xeon).", "levels of the glass in the DFT code, once with HSE06 and twice with dielectric-dependent PBE0, 6 runs (104 atoms): 246 to 1,120 s each on 16 vCPUs (AMD EPYC, Intel Xeon).", "melt and quench of the insulator on the channel with PET-MAD, 10 runs (287 atoms): 770 to 1,794 s each on 16 vCPUs (AMD EPYC, Intel Xeon).", "r²SCAN relaxation of the stack in the DFT code, 10 runs (377 atoms): 385 to 1,036 s each on 16 vCPUs (AMD EPYC, Intel Xeon)."]}